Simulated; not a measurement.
{"formula": "Ti2W3As4", "space_group": "Cm", "property": "relaxed structure and formation energy", "method": {"name": "r²SCAN", "program": "our DFT code", "known_error": "On compounds other than oxides and halides in our tests, it missed measured formation enthalpies by 0.06 eV per atom and volumes by 1.6% on average. Its competing phases and elements may have used any of our builds. Put on one zero, their energies agreed within 0.13 meV per atom in nine of ten, but about one magnetic run in fifty ended in another state."}, "notes": ["A learned potential took the relaxation's first steps, and DFT finished it. No distortion of lower symmetry was looked for, except any that an order of spins or orbitals brings, so the crystal may be unstable against one.", "The values with spin–orbit coupling rest on a further run, with no atom moved. All the others leave it out. In our tests on six compounds, our DFT code and VASP differed by 0.01 eV per atom on average in the coupling's effect on the formation energy.", "The hull is built from a list of measured and predicted phases of these elements, in the same method. Most of those were relaxed by a learned potential and then loosely by DFT, which in a few left the potential's cell as it was.", "In our tests the cohesive energies of 22 transition metals missed by 0.4 eV per atom on average, and a compound carries its elements' errors in proportion.", "The states at the Fermi level are averaged over about 0.1 eV.", "A label such as Ti1 counts that element's sites, in the structure's order.", "The formation energy is relative to ω-Ti (lower in r²SCAN than its usual form), bcc W and black As (not its usual form).", "The relaxed crystal is itself among the listed phases, one from the Materials Project."], "values": {"formation_energy_eV_per_atom": -0.413, "energy_above_hull_meV_per_atom": 94, "cohesive_energy_eV_per_atom": 5.39, "band_gap_eV": 0.0, "states_at_fermi_level_per_eV_per_atom": 0.31, "unenhanced_sommerfeld_coefficient_mJ_per_K2_per_mol_of_atoms": 0.73, "density_g_per_cm3": 10.23, "volume_Å3_per_atom": 17.09, "magnetic_order": "none", "formation_energy_with_spin_orbit_eV_per_atom": -0.398, "band_gap_with_spin_orbit_eV": 0.0, "states_at_fermi_level_with_spin_orbit_per_eV_per_atom": 0.31, "dimensions_of_bonding": 3, "is_polar": true, "nearest_neighbours_Å": {"Ti–As": 2.48, "W–As": 2.53}, "neighbours": {"Ti1": "5 As (1 at 2.48, 2 at 2.57 and 2 at 2.59 Å), 4 Ti (2 at 2.85 and 2 at 3.35 Å) and 4 W (2 at 3.05, 1 at 3.18 and 1 at 3.23 Å)", "Ti2": "4 As at 2.74 to 2.77 Å, 6 W (2 at 2.76, 2 at 2.81 and 2 at 2.82 Å) and 4 Ti (2 at 2.85 and 2 at 3.35 Å)", "W1 and W2": "5 As at 2.53 to 2.63 Å, 3 Ti (2 at 2.81 to 2.82 and 1 at 3.18 to 3.23 Å) and 5 W at 2.99 to 3.35 Å", "W3": "5 As (2 at 2.57, 1 at 2.58 and 2 at 2.61 Å), 4 Ti (2 at 2.76 and 2 at 3.05 Å) and 4 W (1 at 3.17, 1 at 3.18 and 2 at 3.35 Å)", "As1": "2 Ti at 2.48 and 2.77 Å and 4 W (2 at 2.60 and 2 at 2.61 Å)", "As2 and As4": "3 W at 2.54 to 2.58 Å and 3 Ti at 2.57 to 2.75 Å", "As3": "5 W (1 at 2.53, 2 at 2.57 and 2 at 2.63 Å) and 1 Ti at 2.76 Å"}, "lowest_mixture_of_other_formulas": [{"formula": "TiAs", "space_group": "P6_3/mmc", "share_of_atoms": 0.444, "formation_energy_eV_per_atom": -1.06, "structure_is_from": "the Materials Project"}, {"formula": "W2As3", "space_group": "C2/m", "share_of_atoms": 0.37, "formation_energy_eV_per_atom": -0.098, "structure_is_from": "the Materials Project"}, {"formula": "W", "share_of_atoms": 0.185}], "energy_above_that_mixture_meV_per_atom": 94}, "structure": {"cell": {"a": 13.506, "b": 3.349, "c": 9.504, "beta": 134.31}, "sites": [["Ti", "2a", 0, 0, 0], ["Ti", "2a", 0.3658, 0, 0.6657], ["W", "2a", 0.0639, 0, 0.7351], ["W", "2a", 0.6725, 0, 0.607], ["W", "2a", 0.7413, 0, 0.349], ["As", "2a", 0.0842, 0, 0.3306], ["As", "2a", 0.3123, 0, 0.8956], ["As", "2a", 0.422, 0, 0.4364], ["As", "2a", 0.6451, 0, 0.0006]], "relaxed_in": "r²SCAN", "before_relaxation": {"source": "a calculated one from the Alexandria database", "space_group": "Cm", "cell": {"a": 13.592, "b": 3.348, "c": 9.559, "beta": 134.38}, "sites": [["Ti", "2a", 0, 0, 0], ["Ti", "2a", 0.3661, 0, 0.6676], ["W", "2a", 0.0639, 0, 0.7352], ["W", "2a", 0.673, 0, 0.6081], ["W", "2a", 0.7412, 0, 0.3508], ["As", "2a", 0.0814, 0, 0.3291], ["As", "2a", 0.3138, 0, 0.9007], ["As", "2a", 0.4212, 0, 0.4344], ["As", "2a", 0.647, 0, 0.0033]]}}, "notes_on_the_results": {"notes": ["Through its 5 As, Ti1 shares edges with 4 Ti and 4 W, and corners with 1 Ti (Ti–As–Ti 120°) and 8 W. Through its 4 As, Ti2 shares edges with 2 Ti and 6 W, and corners with 1 Ti (Ti–As–Ti 120°) and 3 W. Through their 5 As, W1 and W2 each share edges with 3 Ti and 5 W, and corners with 5 Ti and 4 W (W–As–W 125 to 139°). Through its 5 As, W3 shares edges with 4 Ti and 4 W, and corners with 1 Ti and 8 W (W–As–W 125 to 139°).", "Another structure of this formula, one from the Materials Project in space group P4_2/m, lies 59 meV per atom below the crystal. That structure has a formation energy of −0.472 eV per atom and 17.3 Å³ per atom, and is listed with 18 atoms in its primitive cell. On its own mesh of k-points, that structure's gap is zero in r²SCAN.", "No lower state came from starting with parallel or opposed spins."]}, "run_times": {"relaxation_and_ground_state": ["The learned potential PET-MAD, first guess at the structure, which DFT may not use (9 atoms): 14 s on 4 vCPUs (AMD EPYC).", "Our DFT code, r²SCAN single point, 5 runs (9 atoms): from 18 s (216 k-points, light settings) to 56 s (81 k-points, spin-polarised) on 4 vCPUs (Intel Xeon), summing to 3.0 min.", "Our DFT code, r²SCAN single point, 8 runs: from 14 s (9 atoms, 216 k-points, spin-polarised, light settings) to 81 s (18 atoms, 120 k-points, spin-polarised, light settings) on 16 vCPUs (Intel Xeon), summing to 4.6 min.", "Our DFT code, r²SCAN relaxation (9 atoms, 300 k-points, 7 steps): 33 s on 16 vCPUs (Intel Xeon).", "Our DFT code, r²SCAN single point with band energies (9 atoms, 288 k-points, bands at 390 k-points): 26 s on 16 vCPUs (Intel Xeon).", "Our DFT code, r²SCAN single point with density of states (9 atoms, 135 k-points, 1,080-point k-mesh for the density of states): 13 s on 16 vCPUs (AMD EPYC).", "Our DFT code, r²SCAN+SOC single point with density of states (9 atoms, 135 k-points, 1,080-point k-mesh for the density of states): 56 s on 16 vCPUs (Intel Xeon).", "Together these used 2.0 vCPU-hours."]}}